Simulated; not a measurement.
{"formula": "AgScZrS4", "space_group": "Imma", "property": "lattice thermal conductivity", "of": {"temperature_K": 600}, "method": {"name": "the phonons' Boltzmann equation with three-phonon, four-phonon and isotope scattering, and wave-like tunnelling between branches, on forces from r²SCAN", "program": "The DFT code, phono3py 4.13 and FourPhonon 1.3, with our own scripts for the force constants", "known_error": "In our test of r²SCAN near 300 K on 7 crystals with such strongly damped phonons, it was typically a factor of 1.4 from the measured value, and mostly too low."}, "notes": ["The crystal is taken as perfectly ordered, and any mixing of its elements on one kind of site, as in a solid solution, would usually lower the conductivity, and greatly if their masses differ widely.", "The conductivity is a mean over directions, for the perfect lattice as it is at 0 K, whether or not that survives to this temperature.", "The force constants were fitted to the forces in 100 randomly displaced supercells, with Born charges found by perturbation theory with r²SCAN.", "The strongest bonds set the cubic forces' share, which says little of a loosely held atom.", "The carriers' medians are weighted by the heat that each mode carries, and that of the free path needn't be the product of the other two. These medians follow whichever modes still carry the heat, so more scattering can raise them.", "Branches are counted from the lowest at each wavevector.", "The phonons' mesh has 490 wavevectors, and a listed mode's share of the heat is that of all its equivalent wavevectors together. The modes nearest Γ also stand for the longer waves that the mesh misses, so their shares, and those of the lowest frequencies, depend on the mesh. The four-phonon rates are sampled at random, so the lifetime and share of a mode that is scattered mostly that way can be far off.", "Tunnelling between branches is in the conductivity, and is left out of the shares of the heat and of the medians.", "An element's sites are numbered in the order in which the structure lists them.", "Wavevectors q are in the reciprocal axes of the conventional cell.", "The remaining notes are on the crystal's structure and ground state.", "r²SCAN puts Cu's and Ag's filled d levels too high, so such a compound's gap is typically 0.6 to 1.1 eV too narrow, and can close."], "caution": "Some of these results are doubtful; see the notes after them.", "structure": {"cell": {"a": 7.589, "b": 7.593, "c": 10.738}, "sites": [["Ag", "4e", 0, 0.25, 0.6203], ["Sc", "4a", 0, 0, 0], ["Zr", "4c", 0.25, 0.25, 0.25], ["S", "8h", 0, 0.019, 0.2426], ["S", "8i", 0.2299, 0.25, 0.0121]], "relaxed_in": "r²SCAN", "starting_structure": "a calculated one from the Alexandria database"}, "values": {"conductivity_W_per_m_K": 1.3, "conductivity_by_axis_W_per_m_K": {"a": 1.4, "b": 1.2, "c": 1.2}, "isotopically_pure_conductivity_W_per_m_K": 1.3, "conductivity_in_100_nm_grains_W_per_m_K": 1.0, "conductivity_by_axis_within_one_100_nm_grain_W_per_m_K": {"a": 1.1, "b": 1.0, "c": 0.96}, "frequency_below_which_heat_is_carried_in_100_nm_grains_cm-1": {"50%": 44, "90%": 178}, "percent_of_heat_by_the_lowest_three_branches_in_100_nm_grains": 65, "lattice_thermal_diffusivity_mm2_per_s": 0.68, "isochoric_heat_capacity_MJ_per_m3_K": 1.83, "heat_carriers": {"median_free_path_nm": 16, "median_speed_km_per_s": 2.1, "median_lifetime_ps": 6.0, "percent_of_heat_capacity_that_carries_half_the_heat": 0.56}, "frequency_below_which_heat_is_carried_cm-1": {"50%": 39, "90%": 146}, "percent_of_heat_by_frequency_cm-1": {"0 to 25": 27, "25 to 50": 40, "50 to 75": 7, "75 to 100": 7, "100 to 125": 6, "125 to 150": 4, "150 to 175": 2, "175 to 200": 2, "200 to 225": 2, "over 225": 5}, "percent_of_heat_by_branch": {"1": 23, "2": 32, "3": 18, "4": 0, "5": 1, "6": 1, "7 to 42": 26}, "modes_that_carry_the_most_heat": [{"branch": 2, "at": "q = (1/7, 0, 0)", "equivalent_wavevectors": 2, "frequency_cm-1": 18, "speed_km_per_s": 2.8, "lifetime_ps": 41, "percent_of_heat": 3.5}, {"branch": 3, "at": "q = (0, 0, 1/5)", "equivalent_wavevectors": 2, "frequency_cm-1": 30, "speed_km_per_s": 4.7, "lifetime_ps": 12, "percent_of_heat": 2.9}, {"branch": 2, "at": "q = (0, 1/7, 0)", "equivalent_wavevectors": 2, "frequency_cm-1": 18, "speed_km_per_s": 2.7, "lifetime_ps": 36, "percent_of_heat": 2.9}, {"branch": 2, "at": "q = (0, 0, 1/5)", "equivalent_wavevectors": 2, "frequency_cm-1": 17, "speed_km_per_s": 2.6, "lifetime_ps": 39, "percent_of_heat": 2.9}, {"branch": 1, "at": "q = (0, 0, 1/5)", "equivalent_wavevectors": 2, "frequency_cm-1": 17, "speed_km_per_s": 2.6, "lifetime_ps": 39, "percent_of_heat": 2.8}, {"branch": 3, "at": "q = (0, 1/7, 0)", "equivalent_wavevectors": 2, "frequency_cm-1": 32, "speed_km_per_s": 4.7, "lifetime_ps": 11, "percent_of_heat": 2.7}, {"branch": 3, "at": "q = (1/7, 0, 0)", "equivalent_wavevectors": 2, "frequency_cm-1": 34, "speed_km_per_s": 5.0, "lifetime_ps": 9.7, "percent_of_heat": 2.6}, {"branch": 2, "at": "q = (1/7, 1/7, 1/5)", "equivalent_wavevectors": 8, "frequency_cm-1": 30, "speed_km_per_s": 2.5, "lifetime_ps": 13, "percent_of_heat": 2.5}], "heat_capacity_weighted_anharmonic_linewidth_percent_of_frequency": 6.2, "cubic_forces_at_classical_thermal_displacements_percent_of_harmonic": 29, "four_phonon_percent_of_heat_carrying_phonons_scattering": 16, "tunnelling_percent_of_conductivity": 25}, "ground_state": {"method": "r²SCAN", "program": "dft", "energy_above_hull_meV_per_atom": 0, "magnetic_order": "none"}, "notes_on_the_results": {"notes": ["The conductivity would be 15% higher without four-phonon scattering, and unchanged in the relaxation-time approximation.", "Our own correction for the longest sound waves, which phono3py's mesh samples poorly, gives 13% of the conductivity.", "The grains' walls are taken to scatter every phonon. The conductivity in grains includes 0.31 W/(m K) of tunnelling, which was calculated again with the walls' scattering added to the modes' widths. The values by axis within one grain include tunnelling.", "Tunnelling isn't calculated again for the mean values without four-phonon scattering and with one isotope of each element, but is held at 0.31 W/(m K).", "By the fitted force constants, the lowest optical mode at Γ is 64 cm⁻¹, with 72% of its kinetic energy on Zr and 20% on S (13% on S1); and the lowest mode of the waves that double the cell, at q = (0, 1/2, 1/2), is 37 cm⁻¹, moving the atoms mostly along a, with 40% of its kinetic energy on Zr, 28% on Ag and 27% on S (18% on S1). Under 40 cm⁻¹ the fit can be off by tens of cm⁻¹, and can hide a weak instability. A mode can be low because its atoms are heavy, so these shares needn't show which atom is held most loosely.", "At 600 K its phonons are strongly damped. Heat then also shifts their frequencies, which is left out, and can change the value by a third or more.", "A separate calculation of its harmonic spectrum, by frozen waves, found no imaginary mode at its own wavevectors."]}, "run_times": {"this_property": ["Drawing of randomly displaced supercells: 2 s on 4 vCPUs (AMD EPYC).", "r²SCAN single point, 104 runs: from 9 s (42 atoms, 9 k-points) to 27 s (70 atoms, 12 k-points) on 16 vCPUs (AMD EPYC), summing to 30 min.", "r²SCAN DFPT permittivity and Born charges with their ground state (14 atoms, 4×4×4 k-mesh, 6×6×6 k-mesh for the density and further k-points of its own for the field's response): 78 s on 16 vCPUs (AMD EPYC).", "phono3py and FourPhonon, phonon Boltzmann transport with three-phonon scattering and randomly sampled four-phonon processes, after a fit of force constants to given forces (14 atoms, 490 three-phonon q-points): 4.2 min on 16 vCPUs (AMD EPYC).", "Together these used 9.4 vCPU-hours."]}}